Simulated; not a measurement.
{"formula": "Ba2SrCaSe4", "space_group": "P2/m", "property": "surface energy and band edges", "of": {"face": "(1 1 1)", "termination": "Ba2SrCaSe4, with Ba2SrCaSe4 at 3.17 Å beneath it as cut"}, "method": {"name": "r²SCAN+rVV10 on a slab, with HSE06 for the band edges that are marked so", "program": "dft", "known_error": "In our tests on ten faces, ionisation energies were on average 0.4 eV off in HSE06 and 0.8 in r²SCAN, and up to 1.1 and 1.7 too low (MgO), and seven faces' affinities 0.3 and 0.4 eV off on average, and up to 0.9 and 1.2; the surface energy is untested."}, "notes": ["The cut breaks 5.0 Ba–Se (3.24 to 3.29 Å), 2.5 Ca–Se (3.07 Å) and 2.5 Sr–Se (3.12 Å) bonds per nm², for the two new faces together.", "The slab is bare and stoichiometric. A learned potential (PET-OMat) chose its cut and starting positions, from which r²SCAN+rVV10 relaxed it, with its middle held. A reconstruction may have been missed.", "The remaining notes are on the crystal's structure and ground state.", "The gap in r²SCAN+rVV10 is typically 20 to 30% too narrow, by our tests."], "values": {"surface_energy_J_per_m2": 0.47, "ionisation_energy_eV": 4.64, "electron_affinity_eV": 2.37, "ionisation_energy_hse06_eV": 4.91, "electron_affinity_hse06_eV": 2.15, "gap_at_face_eV": 2.27, "tensile_surface_stress_averaged_over_directions_N_per_m": 0.8, "outer_atoms_move_out_from_slab_middle_A": {"Se": {"least": -0.08, "greatest": 0.06}, "Ca": -0.23, "Ba": 0.04, "Sr": -0.09}}, "structure": {"cell": {"a": 7.763, "b": 4.484, "c": 7.786, "beta": 109.41}, "sites": [["Ba", "1a", 0, 0, 0], ["Ba", "1e", 0.5, 0.5, 0], ["Sr", "1f", 0, 0.5, 0.5], ["Ca", "1g", 0.5, 0, 0.5], ["Se", "2m", 0.2496, 0, 0.7316], ["Se", "2n", 0.2628, 0.5, 0.2718]], "relaxed_in": "r²SCAN+rVV10", "starting_structure": "a calculated one from the Alexandria database", "slab": {"atoms": 48, "thickness_A": 19.0, "surface_cell": {"a": 8.97, "b": 8.99, "gamma": 90.0}}}, "ground_state": {"method": "r²SCAN+rVV10", "program": "dft", "energy_above_hull_meV_per_atom": 31, "magnetic_order": "none"}, "run_times": {"this_property": ["The learned potential PET-OMat, first guess at the structure, which DFT may not use (8 atoms): 12 s on 4 vCPUs (AMD EPYC).", "The learned potential PET-OMat, screening and relaxations of candidate slabs, 3 runs (at most 128 atoms): from 34 s (1 face) to 3.3 min (14 faces) on 16 vCPUs, summing to 4.5 min.", "r²SCAN+rVV10 relaxation in a fixed cell, 8 runs (cell with vacuum): from 13 s (16 atoms, 8 k-points, 4 steps) to 3.5 min (80 atoms, 4 k-points, 4 steps) on 16 vCPUs, summing to 7.9 min.", "r²SCAN+rVV10 single point, 12 runs: from 11 s (32 atoms, 4 k-points, cell with vacuum) to 87 s (80 atoms, 6 k-points, cell with vacuum) on 16 vCPUs, summing to 7.2 min.", "r²SCAN+rVV10 single point, 4 runs: from 9 s (8 atoms, 60 k-points) to 26 s (16 atoms, 15 k-points, cell with vacuum) on 4 vCPUs (AMD EPYC), summing to 60 s.", "r²SCAN+rVV10 single point with band energies, 4 runs (cell with vacuum): from 45 s (24 atoms, 15 k-points, bands at 26 k-points) to 4.5 min (80 atoms, 6 k-points, bands at 14 k-points) on 16 vCPUs (AMD EPYC), summing to 11 min.", "r²SCAN+rVV10 single point with band energies (8 atoms, 45 k-points, bands at 1 k-point): 6 s on 4 vCPUs (AMD EPYC).", "HSE06 single point with band energies (8 atoms, 45 k-points, bands at 3 k-points): 15 s on 16 vCPUs (AMD EPYC).", "HSE06 single point, 4 runs (cell with vacuum): from 34 s (16 atoms, 6 k-points) to 97 s (48 atoms, 2 k-points) on 16 vCPUs, summing to 5.2 min.", "Together these used 9.6 vCPU-hours.", "These runs were for 4 cuts of its faces together."]}}